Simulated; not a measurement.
{"formula": "Sr2Pd4Ge3Bi", "space_group": "P-4m2", "property": "relaxed structure and formation energy", "method": {"name": "r²SCAN", "program": "our DFT code", "known_error": "On alloys and other crystals with few anions or none in our tests, it missed measured formation enthalpies by 0.05 eV per atom and volumes by 1.5% on average. Its competing phases and elements may have used any of our builds. Put on one zero, their energies agreed within 0.13 meV per atom in nine of ten, but about one magnetic run in fifty ended in another state."}, "notes": ["A learned potential took the relaxation's first steps, and DFT finished it. No distortion of lower symmetry was looked for, except any that an order of spins or orbitals brings, so the crystal may be unstable against one.", "The values with spin–orbit coupling rest on a further run, with no atom moved. All the others leave it out. In our tests on six compounds, our DFT code and VASP differed by 0.01 eV per atom on average in the coupling's effect on the formation energy.", "The hull is built from a list of measured and predicted phases of these elements, in the same method. Most of those were relaxed by a learned potential and then loosely by DFT, which in a few left the potential's cell as it was.", "In our tests the cohesive energies of 22 transition metals missed by 0.4 eV per atom on average, and a compound carries its elements' errors in proportion.", "Without spin–orbit coupling, which lowers free atoms of Tl, Pb, Bi and Po, the cohesive energy is too high.", "The states at the Fermi level are averaged over about 0.1 eV.", "A label such as Pd1 counts that element's sites, in the structure's order.", "Our list of phases has no other structure of this formula, so none was compared."], "values": {"formation_energy_eV_per_atom": -0.665, "energy_above_hull_meV_per_atom": 60, "cohesive_energy_eV_per_atom": 4.06, "band_gap_eV": 0.0, "states_at_fermi_level_per_eV_per_atom": 0.45, "unenhanced_sommerfeld_coefficient_mJ_per_K2_per_mol_of_atoms": 1.06, "density_g_per_cm3": 8.06, "volume_Å3_per_atom": 21.18, "magnetic_order": "none", "formation_energy_with_spin_orbit_eV_per_atom": -0.652, "band_gap_with_spin_orbit_eV": 0.0, "states_at_fermi_level_with_spin_orbit_per_eV_per_atom": 0.45, "dimensions_of_bonding": 3, "is_polar": false, "nearest_neighbours_Å": {"Pd–Ge": 2.49, "Pd–Bi": 2.75, "Sr–Pd": 3.37}, "neighbours": {"Sr": "8 Pd (4 at 3.37 and 4 at 3.38 Å), 6 Ge (4 at 3.45 and 2 at 3.54 Å) and 2 Bi at 3.54 Å [1 more Ge at 3.69 Å]", "Pd1 and Pd2": "4 Ge at 2.54 Å, 4 Pd at 3.18 Å and 4 Sr at 3.37 Å", "Pd3": "3 Ge (1 at 2.49 and 2 at 2.75 Å), 2 Bi at 2.75 Å and 4 Sr at 3.38 Å", "Ge1": "4 Pd at 2.75 Å, 4 Bi at 3.18 Å and 4 Sr at 3.54 Å [distorted cuboctahedron]", "Ge2": "5 Pd (1 at 2.49 and 4 at 2.54 Å) and 4 Sr at 3.45 Å [1 more Sr at 3.69 Å]", "Bi": "4 Pd at 2.75 Å, 4 Ge at 3.18 Å and 4 Sr at 3.54 Å [distorted cuboctahedron]"}, "shortest_distances_of_other_pairs_Å": {"Ge–Ge": 3.95}, "lowest_mixture_of_other_formulas": [{"formula": "SrPd6Ge4", "space_group": "P-6m2", "share_of_atoms": 0.55, "formation_energy_eV_per_atom": -0.617, "structure_is_from": "Alexandria"}, {"formula": "SrPd2Ge2", "space_group": "I4/mmm", "share_of_atoms": 0.25, "formation_energy_eV_per_atom": -0.731, "structure_is_from": "the Materials Project"}, {"formula": "SrBi", "space_group": "P-62m", "share_of_atoms": 0.2, "formation_energy_eV_per_atom": -1.019, "structure_is_by_analogy": true}], "energy_above_that_mixture_meV_per_atom": 60}, "structure": {"cell": {"a": 4.493, "c": 10.493}, "sites": [["Sr", "2g", 0, 0.5, 0.2399], ["Pd", "1a", 0, 0, 0], ["Pd", "1b", 0.5, 0.5, 0], ["Pd", "2g", 0, 0.5, 0.651], ["Ge", "1c", 0.5, 0.5, 0.5], ["Ge", "2g", 0, 0.5, 0.8879], ["Bi", "1d", 0, 0, 0.5]], "relaxed_in": "r²SCAN", "before_relaxation": {"source": "a calculated one from the Alexandria database", "space_group": "P-4m2", "cell": {"a": 4.518, "c": 10.638}, "sites": [["Sr", "2g", 0, 0.5, 0.2391], ["Pd", "1a", 0, 0, 0], ["Pd", "1b", 0.5, 0.5, 0], ["Pd", "2g", 0, 0.5, 0.6519], ["Ge", "1c", 0.5, 0.5, 0.5], ["Ge", "2g", 0, 0.5, 0.8875], ["Bi", "1d", 0, 0, 0.5]]}}, "notes_on_the_results": {"notes": ["The formation energy is relative to fcc Sr (ferromagnetic in r²SCAN, unlike the real metal; the moments lower that metal by about 8 meV per Sr atom), fcc Pd (ferromagnetic in r²SCAN, unlike the real metal; the moments lower that metal by about 10 meV per Pd atom), diamond Ge and rhombohedral Bi.", "No lower state came from starting with parallel or opposed spins."]}, "run_times": {"relaxation_and_ground_state": ["The learned potential PET-MAD, first guess at the structure, which DFT may not use (10 atoms): 11 s on 4 vCPUs (AMD EPYC).", "Our DFT code, r²SCAN single point, 11 runs: from 16 s (10 atoms, 144 k-points, light settings) to 41 s (20 atoms, 72 k-points, spin-polarised, light settings) on 4 vCPUs (AMD EPYC), summing to 4.9 min.", "Our DFT code, r²SCAN single point (20 atoms, 72 k-points, spin-polarised, light settings): 23 s on 16 vCPUs (AMD EPYC).", "Our DFT code, r²SCAN relaxation (10 atoms, 192 k-points, 6 steps): 18 s on 16 vCPUs (AMD EPYC).", "Our DFT code, r²SCAN single point with band energies (10 atoms, 216 k-points, bands at 121 k-points): 16 s on 16 vCPUs (AMD EPYC).", "Our DFT code, r²SCAN single point with density of states (10 atoms, 147 k-points, 1,176-point k-mesh for the density of states): 18 s on 16 vCPUs (AMD EPYC).", "Our DFT code, r²SCAN+SOC single point with density of states (10 atoms, 147 k-points, 1,176-point k-mesh for the density of states): 43 s on 16 vCPUs (AMD EPYC).", "Together these used 52 vCPU-minutes."]}}